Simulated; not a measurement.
{"formula": "Hf2SbSe2", "space_group": "R-3m", "property": "optical response and colour of a metal", "method": {"name": "r²SCAN+rVV10", "program": "dft", "known_error": "In our tests on 21 metals, its reflectance near 633 nm missed the measured one by 4 percentage points in the median, but by 19 to 28 in copper, TiN and AuAl₂, and in an earlier test by 38 in VN."}, "notes": ["The spectrum is that of independent particles, without local fields or spin–orbit coupling. The free electrons' damping isn't calculated, but taken as 0.1 eV. The transitions between bands are smeared by 0.1 eV, and their lifetimes, which would smooth peaks and dips, are left out.", "A reflectance is a flat surface's at normal incidence, and the colour is that of its mirror reflection in daylight. They and ε are means over polarisations. The film is free-standing and has that mean ε, and the sunlight is AM1.5G. The sphere is far smaller than the wavelength, and a value for a range is a mean over photon energy. The dip is the lowest clear local minimum from 390 to 750 nm, and its place is only rough.", "Local fields would change ε most for light polarised perpendicular to its layers.", "The lowest plasmon is taken as the first energy at which ε₁ rises through zero with an ε₂ under 2, or under 5 if that zero is sharp. The strongest peak of energy loss can lie far higher. Over 8 eV ε₁ often grazes zero, so the plasmon can be many eV wide, and another zero could have counted. Its energy hasn't been tested against measurement."], "structure": {"cell": {"a": 3.869, "c": 28.842}, "sites": [["Hf", "6c", 0, 0, 0.3964], ["Sb", "3a", 0, 0, 0], ["Se", "6c", 0, 0, 0.2195]], "relaxed_in": "r²SCAN+rVV10", "starting_structure": "a guess, made by putting other elements into a known structure and scaling its cell"}, "values": {"unscreened_plasma_energy_of_free_electrons_eV": 3.05, "least_unscreened_plasma_energy_over_polarisations_eV": 0.81, "polarisation_of_plasmon_and_onset": "across c", "lowest_plasmon_eV": 18.51, "interband_onset_eV": 0.41, "reflectance_percent": {"450 nm": 38, "550 nm": 34, "633 nm": 32, "650 nm": 32}, "permittivity_at_633_nm": {"ε1": 7.1, "ε2": 7.5}, "dip_in_reflectance": {"wavelength_nm": 670, "reflectance_percent": 32}, "interband_ε2": {"0.5 eV": 8.9, "0.75 eV": 23, "1 eV": 16, "1.25 eV": 10, "1.5 eV": 9.1, "2 eV": 7.4, "3 eV": 9.5, "5 eV": 9.7}, "colour_CIELAB": {"L*": 65, "a*": -1, "b*": -4, "C*": 4}, "sunlight_absorbed_by_an_opaque_piece_percent": 60, "daylight_through_a_10_nm_film_percent": 44, "width_of_hyperbolic_range_eV": 0.2, "absorption_of_a_small_sphere_in_water_um2_per_um3": {"400 to 700 nm": 13, "700 to 1350 nm": 8.8}, "mean_interband_ε2_from_800_to_2500_nm": 15}, "ground_state": {"method": "r²SCAN+rVV10", "program": "dft", "energy_above_hull_meV_per_atom": 131, "magnetic_order": "none"}, "notes_on_the_results": {"notes": ["The free electrons' plasma energy is 3.05 eV (3.7 across c and 0.8 along c). The plasmon is given for light polarised across c, where the crystal conducts best. That polarisation's ε₁ first rises through zero at 1.11 eV, but with an ε₂ of 15 that is too damped to count as a plasmon. The lowest zero that is sharp, or has little loss, is the plasmon at 18.51 eV.", "Up to 8 eV, the mean ε₂ of the transitions between bands has local peaks of 23 at 0.8 eV, 10 at 2.8 eV and 13 at 4.5 eV. For light polarised across c, the ε₂ of the transitions between bands first reaches 1 at 0.41 eV. A clear window, in which it stays under 1 just above the plasmon, is looked for only where the plasmon lies under 5 eV.", "Between 0.5 and 5 eV, a small sphere of it in water absorbs with its most prominent peak at 3.32 eV, where its cross-section for each volume is 21 μm² per μm³ and ε is 3.8 + 7.8i for the polarisation that absorbs most. By 5 eV that cross-section has risen further, to 48. The sphere's plasmon needs ε₁ near −3.5 and a small ε₂.", "From 0.3 eV, the lowest energy that is looked at, to 0.50 eV the crystal is hyperbolic: ε₁ is negative for one polarisation and positive for another, and in both larger in size than ε₂. The loss matters least at 0.36 eV, where ε is −71 + 27i across c and 27 + 3.4i along c. Its upper end is set by the negative ε₁, and just beyond it ε is −16 + 17i across c."]}, "run_times": {"this_property": ["r²SCAN+rVV10 single point with independent-particle optics (5 atoms, 578 k-points, 289-point k-mesh for the optics, 96 bands, k·p interpolation between the k-points): 47 s on 4 vCPUs (AMD EPYC)."]}}